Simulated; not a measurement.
{"formula": "Li2MnSnBr6", "space_group": "R3", "property": "magnetic ground state among collinear orders", "method": {"name": "r²SCAN+U+rVV10 (U = 1.7 eV on Mn)", "program": "dft", "known_error": "On oxides and halides with a U in our tests, it told rightly whether a magnet has a net moment or is an antiferromagnet in 158 of 184, missed measured ordered moments by 0.3 μB on average, and gave an order to 10 of 11 that really have none. Its competing phases and elements may have used any of our builds. Put on one zero, their energies agreed within 0.13 meV per atom in nine of ten, but about one magnetic run in fifty ended in another state."}, "notes": ["The moments are spins alone, and a site's is that within a sphere whose radius is about 0.4 of its atom's shortest bond.", "The values with spin–orbit coupling rest on a further run, with no atom moved and the spins started along c. All the others leave it out.", "In our tests on five chlorides and bromides, the gap in r²SCAN with a U was up to 1.5 eV too narrow.", "With spin–orbit coupling a gap in r²SCAN+U+rVV10 is usually too narrow, so it needn't be nearer the real one than the gap without."], "caution": "Some of these results are doubtful; see the notes after them.", "structure": {"cell": {"a": 6.914, "c": 19.048}, "sites": [["Li", "3a", 0, 0, 0], ["Li", "3a", 0, 0, 0.4943], ["Mn", "3a", 0, 0, 0.6858], ["Sn", "3a", 0, 0, 0.191], ["Br", "9b", 0.0019, 0.3382, 0.7548], ["Br", "9b", 0.0139, 0.631, 0.2611]], "relaxed_in": "r²SCAN+U+rVV10 (U = 1.7 eV on Mn)", "starting_structure": "a calculated one from the Alexandria database"}, "values": {"magnetic_order": "antiferromagnetic", "kind_of_order_is_decided_in_this_method": true, "net_moment_μB_per_formula_unit": 0.0, "site_moments_μB": {"Mn": [4.55, -4.55]}, "with_spin_orbit": {"sizes_of_spin_moments_μB": {"Mn": 4.55}}, "without_it_on_the_same_k_points": {"sizes_of_spin_moments_μB": {"Mn": 4.55}}, "list_of_orders": [{"order": "the ground state's order (spins opposed in 2/3 of the Mn–Mn pairs at 6.91 Å and 1/3 at 7.50 Å)", "energy_meV_per_magnetic_atom": -1.3}, {"order": "spins opposed in none of the Mn–Mn pairs at 6.91 Å and all at 7.50 Å", "energy_meV_per_magnetic_atom": -1.0}, {"order": "spins opposed in 2/3 of the Mn–Mn pairs at 6.91 Å and 2/3 at 7.50 Å", "energy_meV_per_magnetic_atom": -0.5}, {"order": "parallel spins", "energy_meV_per_magnetic_atom": 0}]}, "ground_state": {"method": "r²SCAN+U+rVV10", "program": "dft", "energy_above_hull_meV_per_atom": 40}, "notes_on_the_results": {"notes": ["By their coarse meshes of k-points, the list's energies can be several meV off.", "Spins are opposed in 2/3 of the Mn–Mn pairs at 6.91 Å and in 1/3 at 7.50 Å. The spins form alternating (101) layers, 5.7 Å apart. With its spins parallel, the net moment is 5.00 μB per formula unit, which counts the spin outside the spheres too.", "This is the lowest state found from four collinear starts. The list's distances and energies, per Mn, are from rougher runs with fewer k-points, on the structure relaxed from parallel spins. With the full k-points, and relaxed only where that promised a gain, this state lies 1.3 meV per Mn below parallel spins. Relaxing this order promised next to no gain, so its structure is the one to which the parallel start relaxed."]}}